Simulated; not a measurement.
{"formula": "C6H14CuN8O10", "space_group": "P-1", "property": "electric field gradients and quadrupole couplings", "method": {"name": "r²SCAN+rVV10", "program": "dft", "known_error": "In our tests on 74 crystals, none a known magnet or with a U, 83 quadrupole couplings lay typically 10% from the measured ones, but small ones can be far off, and in four salts with nearly degenerate d orbitals Fe's Mössbauer splittings were mostly 1.6 to 3 times too large."}, "notes": ["The gradients are for atoms at rest. Vzz is the tensor's principal value of largest size. A coupling is the size of eQVzz/h, for the isotope's tabulated quadrupole moment Q (Stone, IAEA, INDC(NDS)-0833, 2021). A site's number counts its element's sites in the structure's order.", "The gradients are those of the magnetic state, whose order, uneven filling of the orbitals or slight distortion can give a site a gradient or an asymmetry that the structure's symmetry forbids. Where it makes a site's atoms differ, the largest is given. An NQR line leaves out the hyperfine field of that order, which would split it.", "Our tests had no ²H, and no ¹⁴N in a molecule. Where water or a CH₃, NH₃ or NH₄ group turns, a measured coupling is an average, and can be far smaller.", "The remaining notes are on the crystal's structure and ground state.", "r²SCAN binds monovalent Cu in oxides too weakly against divalent Cu and the metal, by about 0.1 eV for each Cu atom in our test against measurement. So it makes Cu₂O unstable against CuO and Cu, though the real one is stable.", "Without a U, the gap in r²SCAN+rVV10 of a compound with moments on an open d shell can be several times too narrow.", "r²SCAN+rVV10 can choose the wrong magnetic order, or give one to a crystal that really has none."], "caution": "Some of these results are doubtful; see the notes after them.", "structure": {"cell": {"a": 7.232, "b": 10.102, "c": 10.313, "alpha": 102.06, "beta": 95.45, "gamma": 104.87}, "sites": [["Cu", "2i", 0.0532, 0.3981, 0.0296], ["C", "2i", 0.1933, 0.4999, 0.8092], ["C", "2i", 0.3027, 0.6708, 0.1469], ["C", "2i", 0.3148, 0.0103, 0.8118], ["C", "2i", 0.3287, 0.4986, 0.7062], ["C", "2i", 0.4735, 0.3175, 0.3833], ["C", "2i", 0.493, 0.7688, 0.2253], ["O", "2i", 0.0604, 0.7482, 0.5708], ["O", "2i", 0.0849, 0.2096, 0.0817], ["O", "2i", 0.0988, 0.1619, 0.5586], ["O", "2i", 0.098, 0.5886, 0.8202], ["O", "2i", 0.1905, 0.7214, 0.0857], ["O", "2i", 0.1896, 0.4082, 0.876], ["O", "2i", 0.2133, 0.8806, 0.4509], ["O", "2i", 0.2307, 0.0659, 0.1423], ["O", "2i", 0.2738, 0.5421, 0.1497], ["O", "2i", 0.39, 0.2392, 0.0663], ["N", "2i", 0.0596, 0.8232, 0.487], ["N", "2i", 0.1504, 0.0435, 0.7884], ["N", "2i", 0.2375, 0.1718, 0.0962], ["N", "2i", 0.3184, 0.3643, 0.3659], ["N", "2i", 0.3167, 0.9013, 0.8638], ["N", "2i", 0.3575, 0.6185, 0.6481], ["N", "2i", 0.4609, 0.2066, 0.4364], ["N", "2i", 0.4802, 0.087, 0.7833], ["H", "2i", 0.0274, 0.9907, 0.8171], ["H", "2i", 0.1341, 0.1021, 0.7216], ["H", "2i", 0.1879, 0.3114, 0.386], ["H", "2i", 0.1894, 0.8371, 0.8738], ["H", "2i", 0.2466, 0.6617, 0.6346], ["H", "2i", 0.2717, 0.3983, 0.6303], ["H", "2i", 0.3158, 0.4349, 0.3099], ["H", "2i", 0.3301, 0.1521, 0.4524], ["H", "2i", 0.3932, 0.2712, 0.8171], ["H", "2i", 0.3992, 0.9421, 0.1925], ["H", "2i", 0.4403, 0.8769, 0.8902], ["H", "2i", 0.4217, 0.8283, 0.5442], ["H", "2i", 0.4643, 0.4968, 0.7608], ["H", "2i", 0.4984, 0.7581, 0.3288]], "relaxed_in": "r²SCAN+rVV10", "starting_structure": "a measured one from the Crystallography Open Database"}, "values": {"sites": {"Cu": {"Vzz_1e21_V_per_m2": -15.6, "asymmetry": 0.0, "Vzz_axis": "towards a neighbouring O", "isotope": "63Cu", "quadrupole_coupling_size_MHz": 82.8, "highest_NQR_line_MHz": 41.4}, "C1": {"Vzz_1e21_V_per_m2": 3.77, "asymmetry": 0.43}, "C2": {"Vzz_1e21_V_per_m2": 3.87, "asymmetry": 0.49}, "C3": {"Vzz_1e21_V_per_m2": 2.62, "asymmetry": 0.11}, "C4": {"Vzz_1e21_V_per_m2": 3.0, "asymmetry": 0.4}, "C5": {"Vzz_1e21_V_per_m2": 2.45, "asymmetry": 0.06}, "C6": {"Vzz_1e21_V_per_m2": 2.96, "asymmetry": 0.46}, "O1": {"Vzz_1e21_V_per_m2": 21.8, "asymmetry": 0.71, "isotope": "17O", "quadrupole_coupling_size_MHz": 13.5, "highest_NQR_line_MHz": 3.75}, "O2": {"Vzz_1e21_V_per_m2": 21.9, "asymmetry": 0.61, "isotope": "17O", "quadrupole_coupling_size_MHz": 13.6, "highest_NQR_line_MHz": 3.83}, "O3": {"Vzz_1e21_V_per_m2": 21.6, "asymmetry": 0.81, "isotope": "17O", "quadrupole_coupling_size_MHz": 13.4, "highest_NQR_line_MHz": 3.65}, "O4": {"Vzz_1e21_V_per_m2": 9.69, "asymmetry": 0.93, "isotope": "17O", "quadrupole_coupling_size_MHz": 6.0, "highest_NQR_line_MHz": 1.61}, "O5": {"Vzz_1e21_V_per_m2": -9.81, "asymmetry": 0.98, "isotope": "17O", "quadrupole_coupling_size_MHz": 6.07, "highest_NQR_line_MHz": 1.61}, "O6": {"Vzz_1e21_V_per_m2": 10.5, "asymmetry": 0.79, "isotope": "17O", "quadrupole_coupling_size_MHz": 6.52, "highest_NQR_line_MHz": 1.79}, "O7": {"Vzz_1e21_V_per_m2": 21.1, "asymmetry": 0.89, "isotope": "17O", "quadrupole_coupling_size_MHz": 13.1, "highest_NQR_line_MHz": 3.52}, "O8": {"Vzz_1e21_V_per_m2": 21.4, "asymmetry": 0.8, "isotope": "17O", "quadrupole_coupling_size_MHz": 13.2, "highest_NQR_line_MHz": 3.62}, "O9": {"Vzz_1e21_V_per_m2": 10.6, "asymmetry": 0.65, "isotope": "17O", "quadrupole_coupling_size_MHz": 6.56, "highest_NQR_line_MHz": 1.84}, "O10": {"Vzz_1e21_V_per_m2": 21.1, "asymmetry": 0.9, "isotope": "17O", "quadrupole_coupling_size_MHz": 13.1, "highest_NQR_line_MHz": 3.52}, "N1": {"Vzz_1e21_V_per_m2": 0.3, "asymmetry": 0.85, "isotope": "14N", "quadrupole_coupling_size_MHz": 0.147, "highest_NQR_line_MHz": 0.142}, "N2": {"Vzz_1e21_V_per_m2": -7.8, "asymmetry": 0.42, "isotope": "14N", "quadrupole_coupling_size_MHz": 3.85, "highest_NQR_line_MHz": 3.3}, "N3": {"Vzz_1e21_V_per_m2": 0.51, "asymmetry": 0.73, "isotope": "14N", "quadrupole_coupling_size_MHz": 0.251, "highest_NQR_line_MHz": 0.234}, "N4": {"Vzz_1e21_V_per_m2": -8.15, "asymmetry": 0.4, "isotope": "14N", "quadrupole_coupling_size_MHz": 4.03, "highest_NQR_line_MHz": 3.42}, "N5": {"Vzz_1e21_V_per_m2": -7.88, "asymmetry": 0.38, "isotope": "14N", "quadrupole_coupling_size_MHz": 3.89, "highest_NQR_line_MHz": 3.29}, "N6": {"Vzz_1e21_V_per_m2": -9.42, "asymmetry": 0.34, "isotope": "14N", "quadrupole_coupling_size_MHz": 4.66, "highest_NQR_line_MHz": 3.89}, "N7": {"Vzz_1e21_V_per_m2": -8.42, "asymmetry": 0.37, "isotope": "14N", "quadrupole_coupling_size_MHz": 4.16, "highest_NQR_line_MHz": 3.51}, "N8": {"Vzz_1e21_V_per_m2": -9.66, "asymmetry": 0.31, "isotope": "14N", "quadrupole_coupling_size_MHz": 4.77, "highest_NQR_line_MHz": 3.94}, "H1": {"Vzz_1e21_V_per_m2": 3.19, "asymmetry": 0.19, "isotope": "2H", "quadrupole_coupling_size_MHz": 0.221, "highest_NQR_line_MHz": 0.176}, "H2": {"Vzz_1e21_V_per_m2": 3.28, "asymmetry": 0.2, "isotope": "2H", "quadrupole_coupling_size_MHz": 0.226, "highest_NQR_line_MHz": 0.181}, "H3": {"Vzz_1e21_V_per_m2": 3.01, "asymmetry": 0.21, "isotope": "2H", "quadrupole_coupling_size_MHz": 0.208, "highest_NQR_line_MHz": 0.166}, "H4": {"Vzz_1e21_V_per_m2": 3.54, "asymmetry": 0.19, "isotope": "2H", "quadrupole_coupling_size_MHz": 0.245, "highest_NQR_line_MHz": 0.195}, "H5": {"Vzz_1e21_V_per_m2": 3.16, "asymmetry": 0.23, "isotope": "2H", "quadrupole_coupling_size_MHz": 0.218, "highest_NQR_line_MHz": 0.176}, "H6": {"Vzz_1e21_V_per_m2": 2.58, "asymmetry": 0.06, "isotope": "2H", "quadrupole_coupling_size_MHz": 0.178, "highest_NQR_line_MHz": 0.136}, "H7": {"Vzz_1e21_V_per_m2": 3.55, "asymmetry": 0.19, "isotope": "2H", "quadrupole_coupling_size_MHz": 0.245, "highest_NQR_line_MHz": 0.195}, "H8": {"Vzz_1e21_V_per_m2": 3.45, "asymmetry": 0.19, "isotope": "2H", "quadrupole_coupling_size_MHz": 0.238, "highest_NQR_line_MHz": 0.19}, "H9": {"Vzz_1e21_V_per_m2": 2.5, "asymmetry": 0.1, "isotope": "2H", "quadrupole_coupling_size_MHz": 0.173, "highest_NQR_line_MHz": 0.134}, "H10": {"Vzz_1e21_V_per_m2": 3.34, "asymmetry": 0.21, "isotope": "2H", "quadrupole_coupling_size_MHz": 0.231, "highest_NQR_line_MHz": 0.185}, "H11": {"Vzz_1e21_V_per_m2": 3.32, "asymmetry": 0.17, "isotope": "2H", "quadrupole_coupling_size_MHz": 0.23, "highest_NQR_line_MHz": 0.182}, "H12": {"Vzz_1e21_V_per_m2": 3.17, "asymmetry": 0.21, "isotope": "2H", "quadrupole_coupling_size_MHz": 0.219, "highest_NQR_line_MHz": 0.176}, "H13": {"Vzz_1e21_V_per_m2": 2.57, "asymmetry": 0.12, "isotope": "2H", "quadrupole_coupling_size_MHz": 0.177, "highest_NQR_line_MHz": 0.138}, "H14": {"Vzz_1e21_V_per_m2": 2.64, "asymmetry": 0.08, "isotope": "2H", "quadrupole_coupling_size_MHz": 0.182, "highest_NQR_line_MHz": 0.141}}}, "ground_state": {"method": "r²SCAN+rVV10", "program": "dft", "energy_above_hull_meV_per_atom": 287, "magnetic_order": "antiferromagnetic"}, "notes_on_the_results": {"notes": ["By Löwdin's projections, Cu's d orbitals hold 9.28 electrons, and dxy + dx²−y² − (dxz + dyz)/2 − dz² is −0.59, with z along the axis of Vzz. These counts move charge from anions to cations, so they compare only between sites with like neighbours, and to about 0.03 electron. A positive imbalance makes Vzz more positive, but uneven p orbitals, which aren't counted, often outweigh it.", "Where the asymmetry is near 1, Vzz's sign and axis say little.", "The remaining notes are on the crystal's structure and ground state.", "Its volume ends 6% smaller than in the measured structure from which it began. The calculation leaves out thermal and zero-point expansion."]}, "run_times": {"this_property": ["r²SCAN+rVV10 single point with electric field gradients (78 atoms, 60 k-points, spin-polarised): 2.8 min on 16 vCPUs (AMD EPYC).", "r²SCAN+rVV10 single point (78 atoms, 60 k-points, spin-polarised): 8.1 min on 16 vCPUs (Intel Xeon).", "Together these used 2.9 vCPU-hours."]}}